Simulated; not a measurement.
{"formula": "Cs2Cu3HfF12", "space_group": "R-3m", "property": "altermagnetism and spin splitting", "method": {"name": "r²SCAN+U (U = 3 eV on Cu)", "program": "dft", "known_error": "Its classing of a given order agreed with a second analysis for all 137 antiferromagnets in our tests, so it is as sure as the calculated order and structure."}, "notes": ["These values belong to the calculated collinear order, which may well not be the real one, and another order would have others.", "The values leave out spin–orbit coupling.", "The remaining notes are on the crystal's structure and ground state.", "A non-collinear magnetic order, of which none was calculated, may be lower.", "In our tests on five chlorides and bromides, the gap in r²SCAN with a U was up to 1.5 eV too narrow. We have tested no fluoride, whose gap may be several eV too narrow.", "r²SCAN+U can choose the wrong magnetic order, or give one to a crystal that really has none."], "caution": "The crystal's structure or ground state is in some doubt; see the notes after the results.", "values": {"is_altermagnet": false, "largest_spin_moment_within_a_sphere_μB": 0.8}, "structure": {"cell": {"a": 7.159, "c": 20.383}, "sites": [["Cs", "6c", 0, 0, 0.3963], ["Cu", "9d", 0.5, 0, 0.5], ["Hf", "3a", 0, 0, 0], ["F", "18h", 0.13, 0.87, 0.1808], ["F", "18h", 0.1342, 0.8658, 0.9453]], "relaxed_in": "r²SCAN+U (U = 3 eV on Cu)", "starting_structure": "a calculated one from the Materials Cloud three-dimensional crystals database, as copied in the data set Massive Atomic Diversity"}, "ground_state": {"method": "r²SCAN+U", "program": "dft", "energy_above_hull_meV_per_atom": 1, "magnetic_order": "antiferromagnetic", "kind_of_order_is_decided_in_this_method": false}, "notes_on_the_results": {"notes": ["In the calculated order, spins are opposed in 2/3 of the Cu–Cu pairs at 3.58 Å. The real crystal's pattern can be another.", "It isn't an altermagnet, since a translation takes one spin's atoms to the other's, which makes the two spins' bands the same at every k-point. None of the orders that were searched is one.", "The remaining notes are on the crystal's structure and ground state.", "The magnetic order is undecided, since the lowest states are too close to rank with confidence.", "The gap depends on the order: in r²SCAN+U and on the same k-points, another state, with a net moment of 1.0 μB per formula unit, has a gap that is 0.17 eV narrower.", "In its magnetic order, a distortion shifts atoms by up to 0.02 Å, which is averaged out in the structure that is given."]}}